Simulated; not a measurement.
{"formula": "U3Ni3Sn4", "space_group": "I-43d", "property": "optical response and colour of a metal", "method": {"name": "r²SCAN", "program": "dft", "known_error": "In our tests on 21 metals, its reflectance near 633 nm missed the measured one by 4 percentage points in the median, but by 19 to 28 in copper, TiN and AuAl₂, and in an earlier test by 38 in VN."}, "notes": ["The spectrum is that of independent particles, without local fields or spin–orbit coupling. The free electrons' damping isn't calculated, but taken as 0.1 eV. The transitions between bands are smeared by 0.1 eV, and their lifetimes, which would smooth peaks and dips, are left out.", "A reflectance is a flat surface's at normal incidence, and the colour is that of its mirror reflection in daylight. They and ε are means over polarisations. The film is free-standing and has that mean ε, and the sunlight is AM1.5G. The sphere is far smaller than the wavelength, and a value for a range is a mean over photon energy. The dip is the lowest clear local minimum from 390 to 750 nm, and its place is only rough.", "These are the figures of the magnetic order that is given, and can change much with that order. The plasma energy and colour can be far off if the moments are false. Correlation, which makes the electrons of a narrow f band heavier, is left out, so the real plasma energies are probably lower. Its magnetic order, with its orbitals, has less symmetry than the structure, and so adds to any difference between polarisations. Domains, or warmth, would average that part out. r²SCAN misplaces the f levels of uranium, so the transitions from or to them are unreliable.", "The lowest plasmon is taken as the first energy at which ε₁ rises through zero with an ε₂ under 2, or under 5 if that zero is sharp. The strongest peak of energy loss can lie far higher. Over 8 eV ε₁ often grazes zero, so the plasmon can be many eV wide, and another zero could have counted. Its energy hasn't been tested against measurement.", "The remaining notes are on the crystal's structure and ground state.", "A partly filled 5f shell has several states in r²SCAN, and a calculation can end in one that is up to 0.1 eV per atom above the lowest, with another gap and another ranking of the magnetic orders. In our tests, r²SCAN's volumes for metals with moments on uranium ran from 4% too small to 7% too large.", "DFT can miss strong correlation in the 5f bands of uranium, so the real states at the Fermi level may be quite different.", "r²SCAN can give a metal moments that are too large, or that the real one lacks, and can choose the wrong order."], "caution": "The crystal's structure or ground state is in some doubt; see the notes after the results.", "structure": {"cell": {"a": 9.439}, "sites": [["U", "12a", 0.375, 0, 0.25], ["Ni", "12b", 0.875, 0, 0.25], ["Sn", "16c", 0.08, 0.08, 0.08]], "relaxed_in": "r²SCAN", "starting_structure": "a measured one from the Crystallography Open Database"}, "values": {"unscreened_plasma_energy_of_free_electrons_eV": 1.24, "polarisation_of_plasmon_and_onset": "in the direction in which the crystal conducts best", "lowest_plasmon_eV": 14.73, "interband_onset_eV": null, "reflectance_percent": {"450 nm": 44, "550 nm": 46, "633 nm": 50, "650 nm": 50}, "permittivity_at_633_nm": {"ε1": 2.2, "ε2": 18}, "dip_in_reflectance": {"wavelength_nm": 410, "reflectance_percent": 43}, "interband_ε2": {"0.5 eV": 58, "0.75 eV": 44, "1 eV": 37, "1.25 eV": 32, "1.5 eV": 25, "2 eV": 17, "3 eV": 14, "5 eV": 10}, "colour_CIELAB": {"L*": 74, "a*": 2, "b*": 3, "C*": 4}, "sunlight_absorbed_by_an_opaque_piece_percent": 47, "daylight_through_a_10_nm_film_percent": 28, "width_of_hyperbolic_range_eV": null, "absorption_of_a_small_sphere_in_water_um2_per_um3": {"400 to 700 nm": 14, "700 to 1350 nm": 5.0}, "mean_interband_ε2_from_800_to_2500_nm": 37}, "ground_state": {"method": "r²SCAN", "program": "dft", "energy_above_hull_meV_per_atom": 0, "magnetic_order": "antiferromagnetic"}, "notes_on_the_results": {"notes": ["The free electrons' plasma energy is 1.24 eV (1.3 at 45° from a, 1.2 at 45° from b and 1.1 along c). The plasmon is given for light polarised in the direction in which the crystal conducts best. That polarisation's ε₁ first rises through zero at 0.31 eV, but with an ε₂ of 92 that is too damped to count as a plasmon. The lowest zero that is sharp, or has little loss, is the plasmon at 14.73 eV.", "For light polarised in the direction in which the crystal conducts best, the ε₂ of the transitions between bands is already over 1 at 0.3 eV, the lowest energy that is looked at, so no onset is given. A clear window, in which it stays under 1 just above the plasmon, is looked for only where the plasmon lies under 5 eV.", "The absorption of a small sphere of it in water has no strong, clear peak between 0.5 and 5 eV, but rises to 51 μm² per μm³ by 5 eV. The sphere's plasmon needs ε₁ near −3.5 and a small ε₂.", "The order of its spins splits polarisations that the structure makes alike, so its contrast between polarisations and any hyperbolic range may owe something to that order, and aren't given as values.", "The remaining notes are on the crystal's structure and ground state.", "The ground state's moments on uranium are the spins alone, without the orbital moments that spin–orbit coupling brings. The real moments on uranium, and their order, may be quite different, and in many such metals they vanish.", "In its magnetic order, a distortion strains the crystal by up to 0.4% and shifts atoms by up to 0.01 Å, which is averaged out in the structure that is given."]}, "run_times": {"this_property": ["r²SCAN single point with independent-particle optics (20 atoms, 6×6×6 k-mesh, 222 empty bands, k·p interpolation between the k-points, spin-polarised): 3.5 h on 16 vCPUs (AMD EPYC)."]}}